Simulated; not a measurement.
{"formula": "Mo3Al", "space_group": "Pm-3n", "property": "relaxed structure and ground state", "method": {"name": "vdW-DF3-opt2", "program": "VASP 6.6.1", "in_general": "The crystal is relaxed with density functional theory in VASP, a plane-wave PAW code, using vdW-DF3-opt2, a nonlocal van der Waals functional, with spin. DFT starts from a learned potential's guess (PET-MAD or PET-OMat) where that lies near the starting structure, and from the starting structure too where the guess goes far. A few collinear magnetic orders are tried wherever a moment survives, and the relaxation keeps the starting symmetry unless such an order lowers it. All this is at 0 K, for perfectly ordered crystals, without zero-point energy, spin–orbit coupling or a Hubbard U. VASP gives the energies, forces and stresses, and our own optimiser moves the atoms and the cell, with the stress corrected for the finite cutoff."}, "structure": {"cell": {"a": 4.943}, "sites": [["Mo", "6c", 0.25, 0, 0.5], ["Al", "2a", 0, 0, 0]], "relaxed_in": "vdW-DF3-opt2", "starting_structure": "a calculated one from the Materials Project", "before_relaxation": {"space_group": "Pm-3n", "cell": {"a": 4.951}, "sites": [["Mo", "6c", 0.25, 0, 0.5], ["Al", "2a", 0, 0, 0]]}}, "values": {"volume_Å3_per_atom": 15.09, "density_g_per_cm3": 8.66, "formation_energy_eV_per_atom": -0.229, "band_gap_eV": 0.0, "magnetic_order": "none"}, "notes_on_the_results": {"notes": ["Relaxed Mo₃Al: space group Pm-3n, 8 atoms in the primitive cell, 15.09 Å³ per atom, 8.66 g/cm³", "Neighbours: Mo has 10 Mo (2 at 2.47 and 8 at 3.03 Å) and 4 Al at 2.76 Å. Al has 12 Mo at 2.76 Å [icosahedron].", "Formation energy: −0.229 eV per atom, from bcc Mo (space group Im-3m) and fcc Al (space group Fm-3m).", "Magnetism: no moments. No lower state came from starting with parallel spins.", "Band gap (vdW-DF3-opt2): none, so it is a metal. The density of states at the Fermi level, averaged over about 0.1 eV, is 0.42 per eV per atom."]}, "run_times": {"this_calculation": ["VASP, vdW-DF3-opt2 single point, 4 runs (8 atoms): from 30 s (256 k-points, light settings) to 81 s (256 k-points, spin-polarised, light settings) on 16 vCPUs (AMD EPYC), summing to 3.2 min.", "The learned potential PET-OMat, finite-difference Hessian to precondition DFT's relaxation (8 atoms): 13 s on 4 vCPUs (AMD EPYC).", "VASP, vdW-DF3-opt2 relaxation (8 atoms, 256 k-points, 3 steps): 73 s on 16 vCPUs (AMD EPYC).", "VASP, vdW-DF3-opt2 single point with band energies (8 atoms, 500 k-points, bands at 44 k-points): 86 s on 16 vCPUs (AMD EPYC).", "Together these used 95 vCPU-minutes."]}}